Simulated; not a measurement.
{"formula": "KTi3Si2O(PO4)6", "space_group": "P-31c", "property": "orbital make-up of the electronic states", "method": {"name": "r²SCAN+U (U = 1.4 eV on Ti), with Löwdin's projections of the states", "program": "our DFT code", "known_error": "In our tests on eleven compounds of Cr to Ni, VASP's U, which acts on other orbitals than our DFT code's, gave the d states 1 to 9 points more of the valence edge, in one made the lowest empty state another band's, and moved the d states' centre up by up to 0.4 eV and the anion's p down by up to 0.6 in the five where those were compared, while another choice of orbitals often changes a share by 10 to 60% of itself."}, "notes": ["Our DFT code projects the states on free atoms' orbitals, made orthogonal by Löwdin's method, and our own script averages over energy, so counts and shares are approximate.", "A shell's centre is the mean energy of the middle 80% of its filled states, over all its element's atoms, and its marks are the means around their 10% and 90% points. Its count includes its share of the bonds, so a formally empty shell has one too.", "Energies are from the Fermi level, and states are counted down to −12 eV, or −17 for K 3p. A shell may have gaps between its marks, so its centre is a mean and needn't be a level. Weight in a distant band can pull a mark far out, and the centre too.", "The U lowers the filled states of the shell that it acts on and raises the empty ones, so these figures depend on its size.", "Densities of states are of both spins, and are converged to about 5%, except beside narrow peaks and in dips. Those at the Fermi level are averaged over about 0.1 eV, so beside a steep edge they take in its tail.", "The empty d shell of K isn't projected on, though those of Ca, Sr and Ba are. So the other atoms' figures take in part of that weight, and can read up to about a fifth higher than they would beside one of those three.", "The rest of the states lies in shells that aren't named, such as most elements' outer s, or in no orbital, as between the atoms. Most metals' empty p shells aren't projected on, so their neighbours' counts and shares take in part of that weight.", "The remaining notes are on the crystal's structure and ground state.", "r²SCAN+U can choose the wrong magnetic order, or give one to a crystal that really has none.", "A U can give moments to a compound with one d electron that really has none, as it does the metal SrVO₃, and VO₂, whose ions really pair."], "caution": "Some of these results are doubtful; see the notes after them.", "structure": {"cell": {"a": 8.336, "c": 17.09}, "sites": [["K", "2c", "1/3", "2/3", 0.25], ["Ti", "2d", "2/3", "1/3", 0.25], ["Ti", "4f", "1/3", "2/3", 0.0248], ["Si", "4e", 0, 0, 0.0927], ["P", "12i", 0.0506, 0.3817, 0.6095], ["O", "2b", 0, 0, 0], ["O", "12i", 0.0212, 0.1909, 0.1262], ["O", "12i", 0.12, 0.5181, 0.0948], ["O", "12i", 0.1396, 0.4787, 0.6857], ["O", "12i", 0.1848, 0.4423, 0.5413]], "relaxed_in": "r²SCAN+U (U = 1.4 eV on Ti)", "starting_structure": "a measured one from the Crystallography Open Database"}, "values": {"filled_shells": {"K 3p": {"electrons_per_atom": 6.0, "centre_eV": -14.66, "lower_mark_eV": -14.7, "upper_mark_eV": -14.6}, "Ti 3d": {"electrons_per_atom": 1.9, "centre_eV": -5.99, "lower_mark_eV": -9.4, "upper_mark_eV": -0.7}, "Si 3p": {"electrons_per_atom": 0.9, "centre_eV": -9.14, "lower_mark_eV": -11.7, "upper_mark_eV": -5.9}, "P 3p": {"electrons_per_atom": 1.0, "centre_eV": -8.15, "lower_mark_eV": -9.9, "upper_mark_eV": -5.2}, "O 2p": {"electrons_per_atom": 4.9, "centre_eV": -5.93, "lower_mark_eV": -9.5, "upper_mark_eV": -3.6}}, "states_at_the_fermi_level_per_eV_per_atom": 0.28, "mean_states_per_eV_per_atom_in_ranges_from_the_fermi_level": {"−1.5 to 0 eV": 0.018, "−0.3 to 0 eV": 0.09, "0 to 0.3 eV": 0.09, "0 to 1.5 eV": 0.26}, "shares_at_the_fermi_level_percent": {"Ti 3d": 81, "O 2p": 14, "P 3p": 2, "the rest": 3}, "states_at_the_fermi_level_per_eV_per_atom_of_its_element": {"Ti 3d": 2.84, "Si 3p": 0.001, "P 3p": 0.031, "O 2p": 0.057}}, "ground_state": {"method": "r²SCAN+U", "program": "our DFT code", "energy_above_hull_meV_per_atom": 7, "magnetic_order": "ferromagnetic", "kind_of_order_is_decided_in_this_method": false}, "notes_on_the_results": {"notes": ["What a shell has below the lowest energy that is counted, as in the 2s bands of N, O and F, is left out, so its count can be short. That limit may run through a band here, so the marks and centres of Si 3p may depend on it.", "Within 1.5 eV of the Fermi level the density of states, per eV and atom and averaged over about 0.1 eV, is highest (0.68) at +0.75 eV. It stays above half of that from +0.68 to +0.93 eV. Unaveraged, it is under 0.002, as in a gap or a very light band, from about −3.08 to −0.07 eV.", "The remaining notes are on the crystal's structure and ground state.", "The magnetic order is undecided, since the lowest states are too close to rank with confidence.", "The Ti ions lie on a symmetry axis and, by a rough count from the net moment, may have their d level partly filled. Uniform strains that split it led to no clearly lower state, but no run started from a Jahn–Teller distortion that alternates from ion to ion. So r²SCAN+U could have missed a gap that needs such a distortion, or an order of the orbitals or charges.", "The electrons with a U may settle in several states, and this is the lowest that a search found in this cell.", "The ground state's Fermi level lies less than 0.1 eV above a gap of about 3.1 eV, with 2 electrons between them for every 74 atoms, and less than 0.1 eV below a gap of about 0.6 eV, with 2 holes between them for every 74 atoms. A functional without exact exchange, or a high symmetry, can spread out a carrier that the real crystal traps.", "The crystal comes out as a metal with its U, which suits insulators: a U favours moments, and an order of charges or orbitals that would open a gap can be missed."]}, "run_times": {"this_property": ["Our DFT code, r²SCAN+U single point with density of states (74 atoms, 75 k-points, 324-point k-mesh for the density of states, spin-polarised): 7.5 min on 16 vCPUs (AMD EPYC)."]}}